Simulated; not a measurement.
{"formula": "Ba2CaPd3Sb4", "space_group": "P-4m2", "property": "optical response and colour of a metal", "method": {"name": "r²SCAN+rVV10", "program": "dft", "known_error": "In our tests on 21 metals, its reflectance near 633 nm missed the measured one by 4 percentage points in the median, but by 19 to 28 in copper, TiN and AuAl₂, and in an earlier test by 38 in VN."}, "notes": ["The spectrum is that of independent particles, without local fields or spin–orbit coupling. The free electrons' damping isn't calculated, but taken as 0.1 eV. The transitions between bands are smeared by 0.1 eV, and their lifetimes, which would smooth peaks and dips, are left out.", "A reflectance is a flat surface's at normal incidence, and the colour is that of its mirror reflection in daylight. They and ε are means over polarisations. The film is free-standing and has that mean ε, and the sunlight is AM1.5G. The sphere is far smaller than the wavelength, and a value for a range is a mean over photon energy. The dip is the lowest clear local minimum from 390 to 750 nm, and its place is only rough.", "The lowest plasmon is taken as the first energy at which ε₁ rises through zero with an ε₂ under 2, or under 5 if that zero is sharp. The strongest peak of energy loss can lie far higher. Over 8 eV ε₁ often grazes zero, so the plasmon can be many eV wide, and another zero could have counted. Its energy hasn't been tested against measurement."], "values": {"unscreened_plasma_energy_of_free_electrons_eV": 3.13, "least_unscreened_plasma_energy_over_polarisations_eV": 1.62, "polarisation_of_plasmon_and_onset": "across c", "lowest_plasmon_eV": 11.71, "interband_onset_eV": null, "reflectance_percent": {"450 nm": 34, "550 nm": 32, "633 nm": 35, "650 nm": 37}, "permittivity_at_633_nm": {"ε1": 2.3, "ε2": 6.7}, "dip_in_reflectance": {"wavelength_nm": 580, "reflectance_percent": 31}, "interband_ε2": {"0.5 eV": 50, "0.75 eV": 32, "1 eV": 20, "1.25 eV": 11, "1.5 eV": 7.3, "2 eV": 6.6, "3 eV": 11, "5 eV": 6.6}, "colour_CIELAB": {"L*": 63, "a*": 3, "b*": -3, "C*": 4}, "sunlight_absorbed_by_an_opaque_piece_percent": 52, "daylight_through_a_10_nm_film_percent": 48, "width_of_hyperbolic_range_eV": 0.0, "absorption_of_a_small_sphere_in_water_um2_per_um3": {"400 to 700 nm": 18, "700 to 1350 nm": 12}, "mean_interband_ε2_from_800_to_2500_nm": 22}, "structure": {"cell": {"a": 4.758, "c": 11.652}, "sites": [["Ba", "2g", 0, 0.5, 0.2645], ["Ca", "1a", 0, 0, 0], ["Pd", "1b", 0.5, 0.5, 0], ["Pd", "2g", 0, 0.5, 0.6114], ["Sb", "1c", 0.5, 0.5, 0.5], ["Sb", "1d", 0, 0, 0.5], ["Sb", "2g", 0, 0.5, 0.8455]], "relaxed_in": "r²SCAN+rVV10", "starting_structure": "a calculated one from the Alexandria database"}, "ground_state": {"method": "r²SCAN+rVV10", "program": "dft", "energy_above_hull_meV_per_atom": 67, "magnetic_order": "none"}, "notes_on_the_results": {"notes": ["The free electrons' plasma energy is 3.13 eV (3.7 across c and 1.6 along c). The plasmon is given for light polarised across c, where the crystal conducts best. That polarisation's ε₁ first rises through zero at 1.99 eV, but with an ε₂ of 6.0 that is too damped to count as a plasmon. The lowest zero that is sharp, or has little loss, is the plasmon at 11.71 eV.", "Up to 8 eV, the mean ε₂ of the transitions between bands has a local peak of 12 at 3.1 eV. For light polarised across c, the ε₂ of the transitions between bands is already over 1 at 0.3 eV, the lowest energy that is looked at, so no onset is given. A clear window, in which it stays under 1 just above the plasmon, is looked for only where the plasmon lies under 5 eV.", "At 633 nm, by axis, ε is −0.54 + 6.2i across c and 7.9 + 7.7i along c. Depending on the polarisation, it reflects 36% across c and 32% along c, a contrast of 4 points.", "Between 0.5 and 5 eV, a small sphere of it in water absorbs with its most prominent peak at 1.93 eV, where its cross-section for each volume is 21 μm² per μm³ and ε is −1.0 + 6.5i for the polarisation that absorbs most. By 5 eV that cross-section has risen further, to 61. The sphere's plasmon needs ε₁ near −3.5 and a small ε₂.", "From 4.43 eV to 5.07 eV, ε₁ is negative for one polarisation and positive for another, and that is the widest of several such stretches. But to count as hyperbolic it has to be larger in size than ε₂ in both, and no such range is 0.05 eV wide. Within that stretch it comes nearest at 4.64 eV, where ε is 1.5 + 6.8i across c and −1.1 + 7.8i along c."]}, "run_times": {"this_property": ["r²SCAN+rVV10 single point with independent-particle optics (10 atoms, 256 k-points, 128-point k-mesh for the optics, 176 bands, k·p interpolation between the k-points): 3.3 min on 4 vCPUs (AMD EPYC)."]}}